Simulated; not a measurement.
{"material": "amorphous SiO₂/largely crystalline HfO₂ with an oxide layer of 75% Be and 25% Sr", "family": "dipole layers between amorphous silica and largely crystalline hafnia", "design": {"dopant": "Be", "codopant": "Sr", "share": 25}, "added_cations_1e14_per_cm2": {"Be": 5.44, "Sr": 1.81}, "method": "Learned potentials made this structure. NEP89 quenched the two films, and PET-MAD relaxed them, and then, with every mass set to 25 u, melted the middle of the stack at 5000 K, held it at 3200 K for 4.5 ps, cooled it to 1400 K in 9 ps and then to 100 K, and relaxed it. r²SCAN at 500 eV (PAW, Γ point, dipole correction) then relaxed it for up to 12 steps, towards 0.12 eV/Å. Atoms tagged 0 stayed where the potentials put them, and those tagged 2 moved as one body. The undoped stacks' and crystalline oxides' values were calculated beforehand in the DFT code, with the same PAW files. A threshold shift is the vacuum step of a blank, which is the same stack with a layer of HfO₂, less this stack's.", "check_against_measurements": "This method missed its check: for six elements, differences between mean shifts were 0.32 V off, where 0.25 was allowed and predicting no change gives 0.44. That supports a large change's direction, and not its size. The other quantities are unchecked. No measured shift was compared for Be. Measured with Sr alone, in other stacks: the most negative of five caps of unknown dose (Kirsch et al., Applied Physics Letters, 2008), whose shifts were 0.25 to 0.6 V in size (Sivasubramani et al., VLSI Symposium 2007).", "limits": "There is no silicon channel, gate metal or fixed charge, and the layer was put at the interface by hand. The potentials have no explicit long-range electrostatics. PET-MAD's energies favour large dipoles more than r²SCAN's do, so it probably exaggerates differences between layers. The slab's free faces can set its gap. The melt's height is fixed by an assumed volume for each oxide, which the added thickness mostly repeats.", "note": "This is one small glass. Its step scatters from glass to glass by 0.6 to 1.2 V, depending on the layer, so only the mean of many is a prediction. A state's shares are as the DFT code divides it among the atoms, and another division would give other shares.", "zero_of_the_shifts": "The blank only adds HfO₂ to HfO₂, which should shift nothing, yet its vacuum step lies 0.26 ± 0.05 V from that of the stack with no layer, for an unknown cause. So the zero of these shifts is unsure by about that much, and those from the blank were mostly more negative than the measured ones.", "threshold_shift_of_all_cells_V": {"mean": -0.321, "standard_error": 0.072, "cells": 128, "mean_from_the_stack_with_no_layer": -0.056}, "r2SCAN": {"vacuum_step_hafnia_less_silica_eV": -0.913, "slab_gap_eV": 4.359, "highest_filled_state_shares": {"O": 0.94, "Si": 0.01, "Hf": 0.03, "Be": 0.03, "Sr": 0.0}, "lowest_empty_state_shares": {"O": 0.41, "Si": 0.0, "Hf": 0.58, "Be": 0.0, "Sr": 0.0}, "threshold_shift_V": -0.505, "largest_force_left_eV_per_angstrom": 0.109, "dopants": {"Be": {"effective_coordination_number": 3.22, "oxygen_bond_angstrom": 1.593, "share_of_its_oxygens_on_Si": 0.31, "share_of_its_oxygens_on_Hf": 0.69}, "Sr": {"effective_coordination_number": 6.43, "oxygen_bond_angstrom": 2.558, "share_of_its_oxygens_on_Si": 0.54, "share_of_its_oxygens_on_Hf": 0.69}}, "Si_O_Si_bridges": 43, "oxygens_on_one_Si": 10, "O_O_bonds": 0}, "structure_from_the_learned_potentials": {"cell_angstrom": [10.5, 10.5, 28.0], "elements": "O O O O O O Si O O O O O Si Si O O Si O O Si O O Si Si O O O Si O Si Si O O O O O Si O O O Si O O Si Si Si O Si Si Si Si Si O O Si Si O O O O O Si O O Si O O O O O O O Hf O Hf Hf O Hf Hf Hf O Hf O O O O O O O Hf Hf O Hf Hf O O O O Hf O O O Hf O O O O Hf O O O O O Hf O O O Hf Hf Hf O Hf O O O Hf Hf O O O O O O O O O O Hf Hf O O O Hf O Be Be Be Be O O O O O Sr O Be O Sr O Be", "tags": "1101110100001111010000111111010101100110101000101111100111111001100000012111212122221221212121112122112121121112211121111222212211221222212111221111111111111111", "positions_angstrom": [[9.468, 3.612, 10.858], [2.41, 0.005, 12.89], [5.738, 10.232, 6.291], [5.439, 2.116, 15.481], [4.653, 3.603, 12.555], [4.699, 1.857, 10.452], [6.43, 6.566, 7.519], [2.961, 5.493, 13.305], [1.25, 0.537, 7.404], [0.655, 1.933, 5.283], [3.642, 8.702, 6.729], [6.142, 5.999, 9.041], [2.655, 0.534, 14.408], [5.062, 6.711, 10.059], [10.059, 1.321, 9.066], [5.811, 7.699, 11.157], [0.728, 7.141, 7.92], [2.26, 1.912, 9.427], [9.621, 7.134, 5.373], [8.644, 1.46, 8.258], [10.139, 5.967, 7.677], [3.02, 0.403, 5.611], [4.31, 5.19, 12.54], [9.577, 10.357, 11.673], [7.79, 7.454, 12.978], [8.697, 1.158, 11.308], [8.822, 6.152, 10.999], [9.798, 4.967, 11.641], [0.461, 9.756, 5.178], [6.16, 7.612, 12.783], [0.999, 1.764, 8.44], [4.286, 5.616, 10.96], [2.16, 6.698, 7.267], [0.873, 7.368, 9.549], [10.229, 2.466, 14.495], [4.944, 6.432, 6.804], [1.363, 0.512, 5.787], [7.774, 2.454, 9.167], [9.762, 10.431, 13.273], [7.773, 0.113, 8.032], [3.611, 0.991, 9.605], [8.379, 9.39, 5.861], [9.564, 4.725, 13.228], [7.14, 9.61, 6.918], [4.124, 10.233, 6.668], [3.674, 7.267, 7.44], [6.896, 3.112, 11.443], [10.28, 2.947, 6.268], [1.042, 7.109, 11.146], [8.826, 7.597, 11.752], [2.082, 9.754, 11.515], [8.222, 2.585, 10.715], [7.695, 3.165, 14.542], [0.056, 8.493, 7.324], [9.87, 8.713, 5.872], [5.471, 2.416, 11.804], [8.678, 9.075, 11.103], [2.237, 8.104, 11.661], [6.76, 6.896, 17.17], [0.842, 5.496, 11.371], [0.58, 10.165, 11.04], [9.252, 5.818, 6.321], [8.962, 2.128, 6.806], [5.399, 6.233, 13.282], [9.162, 3.786, 14.541], [9.746, 4.379, 5.677], [3.961, 7.389, 9.035], [6.796, 8.162, 7.582], [7.65, 5.815, 6.726], [4.055, 0.388, 8.162], [0.745, 3.134, 7.584], [3.185, 10.174, 10.438], [5.123, 6.589, 21.292], [9.336, 4.735, 15.841], [6.051, 0.431, 14.547], [8.434, 5.642, 17.392], [5.122, 2.705, 22.765], [6.754, 8.312, 18.691], [3.372, 4.001, 22.395], [1.614, 0.13, 17.397], [1.623, 2.706, 22.768], [6.874, 9.252, 22.393], [10.373, 0.223, 21.007], [6.872, 2.752, 20.811], [7.474, 2.049, 17.033], [5.125, 7.958, 22.763], [5.122, 10.398, 22.817], [3.438, 6.544, 17.125], [3.371, 2.751, 20.81], [1.524, 5.73, 16.954], [3.373, 9.252, 22.393], [8.562, 6.83, 19.143], [6.87, 4.002, 22.395], [10.425, 2.813, 18.714], [10.267, 9.491, 17.058], [8.602, 1.569, 19.188], [3.373, 0.224, 21.003], [5.796, 1.168, 12.777], [8.621, 6.588, 21.293], [10.376, 8.002, 20.806], [1.51, 9.36, 19.01], [8.184, 0.346, 15.203], [10.373, 9.249, 22.394], [1.656, 1.614, 19.171], [3.374, 5.474, 21.006], [1.479, 4.381, 15.336], [5.249, 1.529, 18.993], [1.622, 6.588, 21.291], [10.395, 1.527, 17.221], [8.534, 9.337, 18.824], [8.771, 4.124, 18.674], [8.623, 7.957, 22.764], [8.622, 10.398, 22.822], [6.948, 2.965, 18.695], [3.909, 3.883, 16.832], [4.969, 9.332, 19.007], [10.374, 2.749, 20.813], [8.566, 0.344, 17.343], [10.299, 8.196, 18.692], [3.386, 2.842, 18.58], [1.476, 10.368, 15.283], [5.124, 1.338, 21.292], [3.374, 8.001, 20.808], [1.622, 5.147, 22.818], [5.122, 5.148, 22.82], [5.119, 5.423, 17.594], [1.623, 1.338, 21.295], [8.624, 2.707, 22.768], [6.742, 4.342, 16.958], [5.138, 4.078, 19.052], [8.619, 5.148, 22.821], [6.871, 5.474, 21.005], [3.036, 9.181, 17.041], [6.876, 8.002, 20.807], [1.622, 7.956, 22.762], [6.875, 0.226, 21.005], [1.624, 10.397, 22.82], [3.265, 8.121, 18.677], [10.372, 4.002, 22.397], [3.196, 1.504, 17.111], [5.082, 6.814, 19.15], [1.588, 6.796, 19.006], [8.625, 1.339, 21.296], [10.37, 5.474, 21.007], [9.359, 0.998, 14.339], [3.922, 2.47, 15.936], [1.278, 2.94, 14.854], [1.924, 5.52, 14.378], [2.624, 2.153, 14.653], [1.491, 4.042, 18.209], [4.102, 10.451, 14.828], [10.391, 7.65, 12.26], [6.586, 10.04, 17.354], [10.362, 8.495, 14.824], [5.781, 8.844, 13.736], [5.439, 0.115, 18.29], [1.602, 6.827, 15.148], [3.738, 8.006, 15.016], [10.231, 6.758, 17.165], [6.816, 2.933, 15.84]]}, "structure_after_r2SCAN": {"cell_angstrom": [10.5, 10.5, 28.0], "elements": "O O O O O O Si O O O O O Si Si O O Si O O Si O O Si Si O O O Si O Si Si O O O O O Si O O O Si O O Si Si Si O Si Si Si Si Si O O Si Si O O O O O Si O O Si O O O O O O O Hf O Hf Hf O Hf Hf Hf O Hf O O O O O O O Hf Hf O Hf Hf O O O O Hf O O O Hf O O O O Hf O O O O O Hf O O O Hf Hf Hf O Hf O O O Hf Hf O O O O O O O O O O Hf Hf O O O Hf O Be Be Be Be O O O O O Sr O Be O Sr O Be", "tags": "1101110100001111010000111111010101100110101000101111100111111001100000012111212122221221212121112122112121121112211121111222212211221222212111221111111111111111", "positions_angstrom": [[9.271, 3.394, 11.0], [1.922, 0.041, 12.569], [5.738, 10.232, 6.291], [4.802, 1.874, 15.237], [4.431, 3.395, 12.511], [4.557, 1.558, 10.54], [6.43, 6.566, 7.519], [2.804, 5.395, 13.211], [1.25, 0.537, 7.404], [0.655, 1.933, 5.283], [3.642, 8.702, 6.729], [6.142, 5.999, 9.041], [2.109, 0.278, 14.158], [4.982, 6.596, 10.041], [10.055, 1.355, 9.06], [5.641, 7.568, 11.187], [0.728, 7.141, 7.92], [2.228, 1.883, 9.452], [9.621, 7.134, 5.373], [8.644, 1.46, 8.258], [10.139, 5.967, 7.677], [3.02, 0.403, 5.611], [4.152, 4.988, 12.451], [9.216, 10.103, 11.383], [7.572, 7.386, 12.94], [8.367, 0.905, 10.975], [8.48, 5.93, 10.963], [9.463, 4.815, 11.704], [0.461, 9.756, 5.178], [5.926, 7.404, 12.808], [0.999, 1.764, 8.44], [4.186, 5.447, 10.868], [2.16, 6.698, 7.267], [0.808, 7.227, 9.556], [9.695, 2.17, 14.182], [4.944, 6.432, 6.804], [1.363, 0.512, 5.787], [7.726, 2.514, 9.064], [9.333, 10.171, 12.977], [7.773, 0.113, 8.032], [3.478, 0.829, 9.607], [8.379, 9.39, 5.861], [9.102, 4.641, 13.275], [7.14, 9.61, 6.918], [4.124, 10.233, 6.668], [3.674, 7.267, 7.44], [6.679, 2.905, 11.414], [10.28, 2.947, 6.268], [0.777, 6.973, 11.153], [8.477, 7.428, 11.589], [1.719, 9.601, 11.304], [7.999, 2.442, 10.654], [7.178, 3.078, 14.394], [0.056, 8.493, 7.324], [9.87, 8.713, 5.872], [5.299, 2.166, 11.872], [8.302, 8.826, 10.811], [1.94, 7.989, 11.718], [6.039, 6.535, 16.817], [0.519, 5.377, 11.482], [0.215, 9.87, 10.748], [9.252, 5.818, 6.321], [8.962, 2.128, 6.806], [5.288, 5.948, 13.201], [8.703, 3.508, 14.437], [9.746, 4.379, 5.677], [3.961, 7.389, 9.035], [6.796, 8.162, 7.582], [7.65, 5.815, 6.726], [4.055, 0.388, 8.162], [0.745, 3.134, 7.584], [2.851, 9.963, 10.225], [4.37, 6.166, 20.92], [9.046, 4.182, 15.902], [5.532, 0.077, 14.613], [7.73, 5.283, 17.118], [4.369, 2.282, 22.393], [5.996, 7.932, 18.318], [2.619, 3.578, 22.023], [0.931, -0.206, 17.094], [0.87, 2.283, 22.396], [6.121, 8.829, 22.021], [9.62, -0.2, 20.635], [6.119, 2.329, 20.439], [6.806, 1.7, 16.674], [4.372, 7.534, 22.391], [4.369, 9.975, 22.445], [2.668, 6.151, 16.789], [2.618, 2.328, 20.438], [0.697, 5.365, 16.496], [2.62, 8.829, 22.021], [7.843, 6.438, 18.785], [6.117, 3.578, 22.023], [9.685, 2.505, 18.339], [9.622, 9.194, 16.777], [7.875, 1.181, 18.83], [2.62, -0.199, 20.631], [5.626, 0.924, 12.829], [7.868, 6.165, 20.921], [9.623, 7.579, 20.435], [0.817, 8.988, 18.702], [7.74, 0.009, 14.92], [9.62, 8.826, 22.022], [0.903, 1.253, 18.807], [2.621, 5.051, 20.634], [0.963, 4.093, 14.845], [4.553, 1.13, 18.63], [0.869, 6.165, 20.919], [9.687, 1.208, 16.87], [7.754, 8.94, 18.4], [7.996, 3.764, 18.416], [7.87, 7.534, 22.392], [7.869, 9.975, 22.45], [6.194, 2.572, 18.352], [3.191, 3.545, 16.501], [4.251, 8.962, 18.569], [9.62, 2.326, 20.441], [7.919, 0.017, 17.019], [9.598, 7.842, 18.344], [2.624, 2.506, 18.228], [0.876, 10.111, 14.954], [4.371, 0.915, 20.92], [2.621, 7.578, 20.436], [0.869, 4.724, 22.446], [4.369, 4.725, 22.448], [4.371, 5.056, 17.251], [0.869, 0.915, 20.923], [7.871, 2.284, 22.396], [6.048, 4.008, 16.661], [4.392, 3.708, 18.716], [7.866, 4.724, 22.449], [6.118, 5.051, 20.633], [2.3, 8.806, 16.698], [6.123, 7.579, 20.435], [0.869, 7.533, 22.39], [6.122, -0.197, 20.633], [0.87, 9.974, 22.448], [2.512, 7.712, 18.305], [9.618, 3.579, 22.025], [2.537, 1.136, 16.803], [4.343, 6.438, 18.792], [0.785, 6.422, 18.606], [7.872, 0.916, 20.924], [9.617, 5.051, 20.635], [8.897, 0.683, 14.062], [3.289, 2.19, 15.618], [0.749, 2.639, 14.485], [1.51, 5.266, 14.007], [2.104, 1.89, 14.407], [0.783, 3.683, 17.824], [3.528, 10.124, 14.543], [10.035, 7.557, 12.087], [5.807, 9.751, 16.813], [9.678, 8.214, 14.568], [5.408, 8.54, 13.79], [4.682, -0.236, 17.852], [0.942, 6.517, 14.754], [3.12, 7.69, 14.683], [9.441, 6.506, 16.735], [6.182, 2.701, 15.556]]}, "run_times": ["melt and quench of 2 cells with the learned potential PET-MAD, 64 runs (160 atoms): 2,404 to 5,234 s each on 4 vCPUs (AMD EPYC, Intel Xeon).", "r²SCAN relaxation, 128 runs (160 atoms): 104 to 851 s each on 16 vCPUs (AMD EPYC, Intel Xeon).", "HSE06 single point, 4 runs (160 atoms): 372 to 573 s each on 16 vCPUs (AMD EPYC, Intel Xeon)."]}